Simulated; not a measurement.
{"formula": "Na3Tl3CoF8", "space_group": "R-3m", "property": "magnetic ground state among collinear orders", "method": {"name": "r²SCAN+U (U = 2.3 eV on Co)", "program": "dft", "known_error": "On oxides and halides with a U in our tests, it told rightly whether a magnet has a net moment or is an antiferromagnet in 158 of 184, missed measured ordered moments by 0.3 μB on average, and gave an order to 10 of 11 that really have none. Its competing phases and elements may have used any of our builds. Put on one zero, their energies agreed within 0.13 meV per atom in nine of ten, but about one magnetic run in fifty ended in another state."}, "notes": ["The moments are spins alone, and a site's is that within a sphere whose radius is about 0.4 of its atom's shortest bond.", "The values with spin–orbit coupling rest on a further run, with no atom moved and the spins started along c. All the others leave it out.", "In our tests on five chlorides and bromides, the gap in r²SCAN with a U was up to 1.5 eV too narrow. We have tested no fluoride, whose gap may be several eV too narrow.", "With spin–orbit coupling a gap in r²SCAN+U is usually too narrow, so it needn't be nearer the real one than the gap without."], "caution": "Some of these results are doubtful; see the notes after them.", "values": {"magnetic_order": "ferromagnetic", "kind_of_order_is_decided_in_this_method": false, "net_moment_μB_per_formula_unit": 3.0, "magnetisation_T": 0.14, "site_moments_μB": {"Co": 2.65}, "with_spin_orbit": {"sizes_of_spin_moments_μB": {"Co": 2.65}, "net_spin_moment_μB_per_formula_unit": 3.0}, "without_it_on_the_same_k_points": {"sizes_of_spin_moments_μB": {"Co": 2.65}, "net_spin_moment_μB_per_formula_unit": 3.0}, "list_of_orders": [{"order": "spins opposed in 2/3 of the Co–Co pairs at 6.77 Å and 2/3 at 7.39 Å", "energy_meV_per_magnetic_atom": -0.1}, {"order": "spins opposed in 2/3 of the Co–Co pairs at 6.77 Å and 1/3 at 7.39 Å", "energy_meV_per_magnetic_atom": -0.1}, {"order": "spins opposed in none of the Co–Co pairs at 6.77 Å and all at 7.39 Å", "energy_meV_per_magnetic_atom": 0.0}, {"order": "parallel spins", "energy_meV_per_magnetic_atom": 0}]}, "structure": {"cell": {"a": 6.77, "c": 18.831}, "sites": [["Na", "9d", 0.5, 0, 0.5], ["Tl", "9e", 0.5, 0, 0], ["Co", "3b", 0, 0, 0.5], ["F", "6c", 0, 0, 0.2309], ["F", "18h", 0.1484, 0.8516, 0.5595]], "relaxed_in": "r²SCAN+U (U = 2.3 eV on Co)", "starting_structure": "a calculated one from the Alexandria database"}, "ground_state": {"method": "r²SCAN+U", "program": "dft", "energy_above_hull_meV_per_atom": 55}, "notes_on_the_results": {"notes": ["By their coarse meshes of k-points, the list's energies can be several meV off.", "The lowest orders that were compared lie within 1 meV per magnetic atom of each other, so in this method the crystal would order only below about 10 K, if at all, unless other pairs of spins couple more strongly.", "The magnetic order is undecided, since the lowest states are too close to rank with confidence. One of them has opposed spins and no net moment, and the values are for another.", "No state is clearly lower than this one, of those found from five collinear starts. The list's distances and energies, per Co, are from rougher runs with fewer k-points, on the structure relaxed from parallel spins. With the full k-points, and relaxed only where that promised a gain, the best other state lies 0.1 meV per Co lower. That is so slight that parallel spins are shown by convention. The list leaves out the state without moments, which lies at +2778.", "The electrons with a U may settle in several states, and this is the lowest that a search found in this cell."]}}